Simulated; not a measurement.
{"material": "amorphous SiO₂/largely crystalline HfO₂ with an oxide layer of 50% Nb and 50% Ta", "family": "dipole layers between amorphous silica and largely crystalline hafnia", "design": {"dopant": "Nb", "codopant": "Ta", "share": 50}, "added_cations_1e14_per_cm2": {"Nb": 3.63, "Ta": 3.63}, "method": "Learned potentials made this structure. NEP89 quenched the two films, and PET-MAD relaxed them, and then, with every mass set to 25 u, melted the middle of the stack at 5000 K, held it at 3200 K for 4.5 ps, cooled it to 1400 K in 9 ps and then to 100 K, and relaxed it. r²SCAN at 500 eV (PAW, Γ point, dipole correction) then relaxed it for up to 12 steps, towards 0.12 eV/Å. Atoms tagged 0 stayed where the potentials put them, and those tagged 2 moved as one body. The undoped stacks' and crystalline oxides' values were calculated beforehand in the DFT code, with the same PAW files. A threshold shift is the vacuum step of a blank, which is the same stack with a layer of HfO₂, less this stack's.", "check_against_measurements": "This method missed its check: for six elements, differences between mean shifts were 0.32 V off, where 0.25 was allowed and predicting no change gives 0.44. That supports a large change's direction, and not its size. The other quantities are unchecked. No measured shift was compared for Nb.", "limits": "There is no silicon channel, gate metal or fixed charge, and the layer was put at the interface by hand. The potentials have no explicit long-range electrostatics. PET-MAD's energies favour large dipoles more than r²SCAN's do, so it probably exaggerates differences between layers. The slab's free faces can set its gap. The melt's height is fixed by an assumed volume for each oxide, which the added thickness mostly repeats.", "note": "This is one small glass. Its step scatters from glass to glass by 0.6 to 1.2 V, depending on the layer, so only the mean of many is a prediction. A state's shares are as the DFT code divides it among the atoms, and another division would give other shares.", "zero_of_the_shifts": "The blank only adds HfO₂ to HfO₂, which should shift nothing, yet its vacuum step lies 0.26 ± 0.05 V from that of the stack with no layer, for an unknown cause. So the zero of these shifts is unsure by about that much, and those from the blank were mostly more negative than the measured ones. This layer's mean shift is negative from the blank and positive from the stack with no layer, so the calculation doesn't show which way it moves a threshold.", "threshold_shift_of_all_cells_V": {"mean": -0.201, "standard_error": 0.067, "cells": 128, "mean_from_the_stack_with_no_layer": 0.063}, "r2SCAN": {"vacuum_step_hafnia_less_silica_eV": -1.694, "slab_gap_eV": 2.968, "highest_filled_state_shares": {"Si": 0.04, "O": 0.96, "Hf": 0.0, "Ta": 0.0, "Nb": 0.0}, "lowest_empty_state_shares": {"Si": 0.0, "O": 0.32, "Hf": 0.03, "Ta": 0.03, "Nb": 0.62}, "threshold_shift_V": 0.534, "largest_force_left_eV_per_angstrom": 0.077, "dopants": {"Nb": {"effective_coordination_number": 4.8, "oxygen_bond_angstrom": 1.933, "share_of_its_oxygens_on_Si": 0.12, "share_of_its_oxygens_on_Hf": 0.53}, "Ta": {"effective_coordination_number": 4.78, "oxygen_bond_angstrom": 1.934, "share_of_its_oxygens_on_Si": 0.32, "share_of_its_oxygens_on_Hf": 0.47}}, "Si_O_Si_bridges": 43, "oxygens_on_one_Si": 11, "O_O_bonds": 0}, "structure_from_the_learned_potentials": {"cell_angstrom": [10.5, 10.5, 30.0], "elements": "Si Si O O Si O Si O Si Si O O O O O O Si O O Si O O Si O O O O O Si O O O O Si O O Si Si O O Si O Si Si O O Si Si O O O O O O Si O O O O O O O Si O O Si O Si Si O O Si O O O O O O Hf O Hf O O O Hf O O O O O O O Hf O O Hf O O O Hf O Hf Hf Hf Hf O Hf O Hf Hf O Hf O O O O O Hf O O Hf Hf O O Hf Hf O O O O O O O O O Hf Hf O O O Hf O Hf Hf O Ta O O O O O Nb O O Nb Nb O Ta O O O O O O O O Ta O Ta O Nb O", "tags": "0101000011100001110111100100111111100110000111000101011000111001111011102221111221112111112212221111212212212112212121122121211112111222112111121111111111111111111111111111", "positions_angstrom": [[4.026, 0.804, 6.073], [7.946, 3.021, 12.023], [7.85, 9.579, 5.227], [6.48, 7.73, 9.866], [6.425, 9.243, 5.984], [7.815, 1.216, 8.441], [9.622, 6.257, 5.902], [5.628, 2.714, 8.72], [3.34, 3.755, 14.865], [2.786, 2.581, 10.371], [10.288, 4.43, 9.628], [0.784, 2.546, 5.382], [5.471, 4.987, 5.433], [0.204, 5.222, 5.202], [9.85, 6.064, 7.521], [4.32, 6.928, 8.574], [6.724, 1.797, 9.483], [1.449, 10.421, 9.707], [6.724, 6.075, 7.494], [5.921, 6.599, 8.873], [7.385, 2.812, 10.549], [3.513, 6.293, 11.054], [0.223, 4.011, 11.14], [9.876, 7.841, 5.555], [8.093, 5.905, 5.392], [0.47, 2.598, 16.848], [2.8, 4.302, 5.321], [1.184, 4.244, 7.395], [7.32, 5.939, 13.062], [4.897, 9.197, 11.027], [1.72, 6.103, 9.02], [2.34, 2.123, 8.909], [0.573, 5.428, 11.856], [4.831, 4.065, 8.99], [5.833, 5.163, 9.634], [3.598, 0.368, 7.606], [8.024, 10.09, 8.35], [3.047, 6.841, 9.572], [5.819, 6.484, 12.676], [4.524, 2.376, 5.917], [1.084, 0.961, 5.685], [5.212, 10.276, 5.6], [9.383, 9.387, 5.797], [6.565, 9.302, 10.575], [9.541, 3.224, 11.909], [2.643, 9.788, 12.001], [1.238, 4.073, 5.783], [2.177, 0.593, 8.395], [4.113, 4.438, 7.574], [5.015, 0.424, 12.973], [6.049, 7.687, 5.586], [2.539, 8.319, 9.812], [2.629, 0.649, 5.204], [8.084, 9.514, 9.834], [6.726, 0.257, 13.089], [6.734, 9.429, 7.587], [9.28, 9.691, 7.402], [1.032, 0.646, 7.273], [6.13, 0.5, 10.243], [3.73, 3.863, 10.155], [0.412, 8.421, 11.46], [10.432, 10.447, 5.104], [4.257, 4.004, 6.016], [7.144, 9.522, 12.173], [7.336, 4.36, 12.694], [1.674, 9.227, 10.796], [3.895, 7.066, 14.678], [0.467, 5.274, 8.415], [4.103, 10.464, 11.63], [8.576, 6.781, 12.399], [7.418, 6.15, 14.668], [6.55, 6.152, 5.9], [5.423, 9.831, 24.084], [7.889, 8.412, 22.742], [2.873, 9.955, 24.198], [0.584, 2.555, 14.271], [7.531, 1.68, 12.895], [7.474, 0.224, 17.476], [3.094, 10.136, 17.723], [10.396, 9.982, 24.241], [9.725, 1.408, 23.888], [2.688, 5.427, 18.269], [0.216, 8.247, 22.243], [10.383, 8.451, 18.399], [9.492, 4.746, 23.755], [7.687, 5.706, 17.439], [0.266, 1.265, 22.25], [7.505, 6.002, 20.618], [9.405, 0.562, 18.925], [0.083, 4.829, 22.058], [2.984, 6.612, 24.125], [7.913, 4.56, 22.571], [3.784, 1.19, 20.443], [0.488, 3.071, 24.034], [8.358, 6.438, 24.216], [6.644, 10.016, 22.515], [1.518, 10.133, 14.403], [8.792, 3.362, 15.494], [5.199, 5.137, 22.051], [6.434, 6.455, 18.918], [5.452, 1.356, 22.279], [3.522, 8.41, 20.308], [4.128, 8.294, 23.636], [1.818, 3.067, 22.509], [3.711, 6.19, 16.661], [2.641, 8.321, 22.222], [1.529, 10.018, 22.591], [3.574, 9.58, 15.75], [4.18, 1.108, 23.889], [7.756, 1.646, 15.928], [3.185, 3.122, 20.663], [9.55, 8.087, 23.793], [0.298, 6.498, 24.097], [5.123, 8.638, 21.87], [2.718, 4.86, 22.281], [5.506, 1.892, 19.358], [5.705, 1.798, 24.896], [3.669, 5.062, 20.153], [4.404, 9.981, 19.352], [8.575, 3.018, 24.597], [6.854, 6.386, 22.698], [9.198, 4.558, 20.504], [7.964, 0.928, 23.167], [5.926, 2.355, 15.54], [4.247, 4.995, 23.79], [0.561, 1.756, 18.647], [8.053, 2.837, 20.302], [2.631, 8.288, 18.485], [5.212, 4.586, 18.803], [3.404, 3.072, 23.959], [6.692, 0.091, 14.715], [2.121, 6.589, 20.439], [10.361, 5.623, 16.78], [5.476, 6.824, 24.072], [2.658, 1.203, 22.367], [1.611, 6.522, 22.527], [4.661, 0.755, 15.14], [10.082, 5.895, 19.443], [5.936, 4.351, 24.576], [7.536, 8.224, 18.936], [1.024, 6.757, 18.46], [7.312, 2.692, 17.68], [5.356, 2.959, 17.539], [6.765, 2.865, 23.657], [2.288, 10.102, 20.689], [10.457, 7.0, 12.716], [0.151, 3.199, 19.859], [8.625, 8.198, 16.389], [2.531, 1.376, 18.857], [3.262, 2.154, 14.721], [3.668, 1.397, 11.026], [2.103, 8.274, 14.739], [1.912, 7.317, 16.318], [3.829, 4.463, 13.441], [0.045, 4.068, 15.347], [8.683, 6.358, 16.075], [1.514, 3.043, 11.243], [8.731, 9.231, 18.033], [1.236, 0.165, 17.061], [7.142, 0.04, 20.576], [9.423, 0.522, 15.405], [4.342, 4.278, 16.098], [9.964, 5.499, 14.258], [0.196, 7.968, 14.341], [5.228, 7.057, 17.358], [4.756, 6.816, 20.025], [3.957, 6.234, 12.875], [2.136, 7.158, 13.097], [7.433, 1.384, 19.351], [2.015, 4.561, 15.296], [0.67, 0.99, 15.37], [4.39, 1.156, 17.086]]}, "structure_after_r2SCAN": {"cell_angstrom": [10.5, 10.5, 30.0], "elements": "Si Si O O Si O Si O Si Si O O O O O O Si O O Si O O Si O O O O O Si O O O O Si O O Si Si O O Si O Si Si O O Si Si O O O O O O Si O O O O O O O Si O O Si O Si Si O O Si O O O O O O Hf O Hf O O O Hf O O O O O O O Hf O O Hf O O O Hf O Hf Hf Hf Hf O Hf O Hf Hf O Hf O O O O O Hf O O Hf Hf O O Hf Hf O O O O O O O O O Hf Hf O O O Hf O Hf Hf O Ta O O O O O Nb O O Nb Nb O Ta O O O O O O O O Ta O Ta O Nb O", "tags": "0101000011100001110111100100111111100110000111000101011000111001111011102221111221112111112212221111212212212112212121122121211112111222112111121111111111111111111111111111", "positions_angstrom": [[4.026, 0.804, 6.073], [7.948, 3.08, 12.005], [7.85, 9.579, 5.227], [6.483, 7.742, 9.862], [6.425, 9.243, 5.984], [7.815, 1.216, 8.441], [9.622, 6.257, 5.902], [5.628, 2.714, 8.72], [3.411, 3.895, 14.825], [2.784, 2.589, 10.362], [10.305, 4.46, 9.652], [0.784, 2.546, 5.382], [5.471, 4.987, 5.433], [0.204, 5.222, 5.202], [9.85, 6.064, 7.521], [4.331, 6.945, 8.54], [6.726, 1.803, 9.48], [1.452, 10.444, 9.716], [6.724, 6.075, 7.494], [5.926, 6.609, 8.866], [7.387, 2.828, 10.539], [3.527, 6.32, 11.01], [0.242, 4.038, 11.161], [9.876, 7.841, 5.555], [8.093, 5.905, 5.392], [0.561, 2.763, 16.818], [2.8, 4.302, 5.321], [1.184, 4.244, 7.395], [7.35, 6.006, 13.045], [4.924, 9.192, 11.069], [1.72, 6.127, 9.001], [2.343, 2.128, 8.901], [0.606, 5.435, 11.912], [4.833, 4.067, 8.987], [5.824, 5.176, 9.628], [3.598, 0.368, 7.606], [8.024, 10.09, 8.35], [3.053, 6.867, 9.53], [5.877, 6.596, 12.64], [4.524, 2.376, 5.917], [1.084, 0.961, 5.685], [5.212, 10.276, 5.6], [9.383, 9.387, 5.797], [6.583, 9.31, 10.584], [9.544, 3.264, 11.915], [2.674, 9.776, 11.997], [1.238, 4.073, 5.783], [2.177, 0.593, 8.395], [4.113, 4.438, 7.574], [5.038, 0.473, 12.959], [6.049, 7.687, 5.586], [2.573, 8.357, 9.77], [2.629, 0.649, 5.204], [8.09, 9.523, 9.837], [6.751, 0.314, 13.082], [6.734, 9.429, 7.587], [9.28, 9.691, 7.402], [1.032, 0.646, 7.273], [6.119, 0.507, 10.245], [3.737, 3.863, 10.156], [0.436, 8.434, 11.413], [10.432, 10.447, 5.104], [4.257, 4.004, 6.016], [7.175, 9.571, 12.181], [7.343, 4.426, 12.672], [1.703, 9.24, 10.772], [3.962, 7.204, 14.626], [0.467, 5.274, 8.415], [4.128, 10.481, 11.622], [8.615, 6.821, 12.372], [7.45, 6.225, 14.654], [6.55, 6.152, 5.9], [5.494, 9.967, 24.05], [7.96, 8.548, 22.707], [2.944, 10.09, 24.163], [0.639, 2.698, 14.245], [7.537, 1.75, 12.898], [7.524, 0.351, 17.44], [3.142, 10.274, 17.687], [10.467, 10.118, 24.206], [9.796, 1.544, 23.853], [2.754, 5.587, 18.212], [0.285, 8.375, 22.211], [10.43, 8.592, 18.385], [9.563, 4.881, 23.72], [7.748, 5.804, 17.419], [0.337, 1.408, 22.216], [7.572, 6.148, 20.586], [9.456, 0.723, 18.865], [0.148, 4.957, 22.027], [3.056, 6.748, 24.091], [7.984, 4.696, 22.536], [3.862, 1.332, 20.412], [0.559, 3.207, 24.0], [8.429, 6.573, 24.181], [6.716, 10.152, 22.48], [1.578, 10.278, 14.375], [8.862, 3.497, 15.484], [5.28, 5.258, 22.028], [6.496, 6.582, 18.876], [5.524, 1.492, 22.244], [3.588, 8.546, 20.268], [4.199, 8.43, 23.601], [1.889, 3.203, 22.474], [3.781, 6.349, 16.597], [2.712, 8.457, 22.187], [1.6, 10.154, 22.557], [3.636, 9.71, 15.722], [4.251, 1.244, 23.854], [7.818, 1.778, 15.892], [3.263, 3.266, 20.628], [9.621, 8.223, 23.758], [0.369, 6.633, 24.062], [5.193, 8.78, 21.839], [2.789, 4.995, 22.246], [5.57, 2.019, 19.31], [5.776, 1.934, 24.862], [3.724, 5.206, 20.087], [4.457, 10.118, 19.308], [8.646, 3.153, 24.562], [6.925, 6.522, 22.664], [9.261, 4.687, 20.486], [8.035, 1.063, 23.132], [5.984, 2.473, 15.516], [4.318, 5.131, 23.755], [0.628, 1.898, 18.612], [8.116, 2.96, 20.268], [2.69, 8.421, 18.446], [5.277, 4.718, 18.768], [3.475, 3.208, 23.924], [6.728, 0.186, 14.709], [2.182, 6.728, 20.403], [10.422, 5.79, 16.779], [5.547, 6.96, 24.038], [2.729, 1.339, 22.332], [1.682, 6.658, 22.493], [4.715, 0.881, 15.115], [10.162, 6.015, 19.438], [6.007, 4.486, 24.542], [7.588, 8.36, 18.885], [1.07, 6.895, 18.42], [7.379, 2.818, 17.641], [5.42, 3.088, 17.504], [6.836, 3.001, 23.622], [2.356, 10.234, 20.657], [10.49, 7.053, 12.7], [0.22, 3.326, 19.836], [8.674, 8.32, 16.329], [2.584, 1.515, 18.849], [3.326, 2.294, 14.689], [3.656, 1.401, 11.028], [2.166, 8.402, 14.67], [1.972, 7.478, 16.257], [3.918, 4.578, 13.405], [0.123, 4.189, 15.343], [8.733, 6.467, 16.045], [1.518, 3.051, 11.245], [8.778, 9.352, 17.964], [1.29, 0.315, 17.038], [7.204, 0.173, 20.543], [9.495, 0.656, 15.38], [4.396, 4.414, 16.068], [9.989, 5.653, 14.311], [0.261, 8.108, 14.273], [5.284, 7.199, 17.332], [4.826, 6.945, 20.004], [4.01, 6.342, 12.816], [2.177, 7.224, 13.074], [7.503, 1.508, 19.309], [2.078, 4.703, 15.239], [0.74, 1.13, 15.334], [4.409, 1.314, 17.048]]}, "run_times": ["melt and quench of 2 cells with the learned potential PET-MAD, 64 runs (172 atoms): 2,566 to 5,999 s each on 4 vCPUs (AMD EPYC, Intel Xeon).", "r²SCAN relaxation, 128 runs (172 atoms): 135 to 1,030 s each on 16 vCPUs (AMD EPYC, Intel Xeon).", "HSE06 single point, 4 runs (172 atoms): 442 to 1,088 s each on 16 vCPUs (AMD EPYC, Intel Xeon)."]}